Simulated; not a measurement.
{"property": "core-level binding energies and their shifts (XPS)", "surface": "Ge(111), with one H on each top Ge atom", "species": "What this step leaves on the surface.", "step": "Ligand exchange on a hydrogen-ended face, on Ge(111), with one H on each top Ge atom: SiMe₃(NMe₂) binds at Ge–H and loses NMe₂ as HNMe₂", "equation": "Ge–H* + SiMe₃(NMe₂) → Ge–SiMe₃* + HNMe₂", "notation": "A star marks what is bound to the surface. Me is methyl and NMe₂ is dimethylamido.", "molecules": ["SiMe₃(NMe₂), (dimethylamino)trimethylsilane (DMATMS)", "HNMe₂, dimethylamine"], "structure_from": "r²SCAN+rVV10 in our DFT code relaxed it, after a search with a learned potential. In that functional the step's energy is -0.03 eV, where a negative one is downhill. That doesn't show that the step occurs, and the product may have lower forms.", "series": ["Core levels after a step on several surfaces: SiMe₃(NMe₂) binds at X–H and loses NMe₂ as HNMe₂, changing the surface"], "slab": "The slab was cut from the bulk crystal, with 3 bilayers and an H-capped back. The lowest bilayer and its H are held. Here its cell has 54 Ge, 26 H, Si and 3 C in all, on 1.25 nm², which makes 0.80 of the added species per nm².", "definition": "A binding energy is the energy that takes one electron out of that atom's core shell, with the other electrons relaxed and the nuclei held, as in the main line of an X-ray photoelectron spectrum (XPS). It counts from the clean face's vacuum level, with the substrate's own lines held where they are on the clean face, as spectra are aligned in practice. A measured spectrum counts from the sample's Fermi level, and so lies several eV lower, so it's the distances between the lines here, the substrate's included, that compare with one. A shift is this line less the other, so that a positive one is a higher binding energy. Its initial-state part is the change in the depth of the shell's Kohn–Sham level without a hole, and its final-state part is the rest, which is negative where the hole is better screened. Satellites, multiplets and vibrations are left out.", "method": "Plane-wave PAW DFT in VASP 6.6.1, in r²SCAN, HSE06 and PBEsol, all on that one structure, with a cutoff of 450 eV, real-space projectors, Gaussian smearing of 0.05 eV, a shifted 2×2 mesh, and the Coulomb kernel cut off across the vacuum. The PAW files are Ge_d, H, Si_GW and C. Each energy is the difference of two self-consistent total energies, with and without the hole (ΔSCF). The hole is spherical and has no spin, and the rest of the core is frozen. The runs have no spin. The electron leaves the slab. Our own classical correction turns the thin slab, with a hole in every cell, into a thick solid with one hole. It treats the hole as a charge in a layered dielectric (after Komsa and Pasquarello, Phys. Rev. Lett. 110, 095505, 2013), whose permittivity is the slab's own answer to a field in r²SCAN. With a hole the bands' fillings are held, with few or no empty bands, so VASP's warnings of too few bands and of their order are expected. The energy is minimised until a step gains under 3 meV, or for at most 16 steps (twice, if those still gain over 30), in PBEsol from the ground state's orbitals, and then in each other functional from the last one's. That aims at the state which grows out of the ground state, though where the hole pulls an empty level down, electrons can drift into it. Ge's 3d shell is in the valence, so a hole in its 3p shell stands in for one in 3d. HSE06 took one point of that mesh, plus r²SCAN's change from there to the whole mesh. Charges are Bader's, from critic2, and count the hole's own. They're only a rough guide to a shift, since a hole makes its atom's basin swell, and the border between two atoms of one element moves easily. So a species' gain of Bader electrons overstates what the hole draws from the slab, most of all where its atom is bonded to the surface. A bond here is a distance within about 0.4 Å of the sum of two covalent radii. For H that is 0.3 Å, so a line's fragment may be named without an H that bridges to the surface.", "scale": "The calculation gives only differences, so each functional is made to match one measured line of each element, which no shift depends on: Si 2p3/2 at 107.1 eV in SiH4 gas (our estimate from the 107.3 eV that Ozaki et al., 2016 give for Si 2p, which we take for the doublet's centre); C 1s at 290.84 eV in CH4 gas (as given by Wang and Chong, 2025); Ge 3d5/2 at 36.85 eV in GeH4 gas (our estimate from the unresolved doublet's 36.9 eV in Perry and Jolly, 1973, on a later calibration).", "known_errors": "Our lab check was on bare and ended faces of Si, Ge, diamond and SiC, small organic molecules on Si and Ge, and bare III–V faces. r²SCAN missed 31 measured shifts between two lines of one element in one sample by 0.12 eV on average, or 25% of their mean size (HSE06 by 0.12 eV and PBEsol by 0.14 eV), and by 0.6 at most, and had the right sign in 24 of the 25 of 0.2 eV or more. It missed 6 distances between lines of unlike elements by 0.17 eV on average, or 0.06% (HSE06 by 0.16 eV and PBEsol by 0.24 eV), and by 0.3 at most. In a change of those from one species or surface to another it missed by 0.23 eV, or 25% of the changes' mean size. That met our own marks. It had no case like this one, with such a species on this sort of substrate, so these values' errors may be larger. On the molecules by which we chose the PAW files, r²SCAN's shifts differed on average from those of all-electron PySCF, whose whole core relaxes, by 0.18 eV for Si (7%; 6 molecules; 0.11 eV in the final-state part alone), 0.05 eV for C (1%; 10 molecules; 0.03 eV in the final-state part alone) and 0.04 eV for Ge (1%; 5 molecules; 0.10 eV in the final-state part alone). In tests on a few insulators and semiconductors, a line moved by 0.03 eV on average and 0.16 at most with the holes twice as far apart, at the same coverage (21 holes, in PBEsol); by 0.03 eV on average and 0.10 at most with a thicker slab (9 holes, in PBEsol); by 0.01 eV on average and 0.08 at most with a finer k-mesh (15 holes, in PBEsol); by 0.03 eV on average and 0.13 at most with a cutoff of 600 eV and exact projectors (9 holes, in r²SCAN). No shift of a surface species from a free molecule was checked against measurements, and such a one also has the error of the face's vacuum level. The lines are for this coverage, and include the field of the species in the other cells. In three PBEsol tests outside metals, a quarter of the coverage moved a line by 0.14 to 0.37 eV, or 14 to 27% of the species' change to the vacuum level. A line also depends on its structure: bonds 0.02 Å shorter moved one molecule's Hf 4f by 0.22 eV.", "substrate": {"about": "Its own lines are of a hole on one atom near the clean slab's middle, which is only 4 Å under its outermost atoms, moved by their initial-state shifts to the mean of that element's atoms there.", "binding_energy_eV": {"Ge 3d5/2": {"r²SCAN": 33.76, "HSE06": 33.82, "PBEsol": 33.82}}, "electronic_permittivity_in_the_slab's_middle_in_r²SCAN": 12.7, "change_of_the_vacuum_level_from_the_clean_face's_in_r²SCAN_eV": -0.36}, "lines": [{"line": "Si 2p3/2", "atom": "Si1", "which_is": "Si in C3H9Si, bonded to 3 C, and to Ge of the surface", "atoms_like_it_with_itself": 1, "bond_lengths_ang": {"C": [1.87, 1.87, 1.87], "surface Ge": [2.42]}, "height_over_the_clean_face's_outermost_heavy_atom_ang": 2.6, "binding_energy_eV": {"r²SCAN": 104.55, "HSE06": 104.56, "PBEsol": 104.58}, "shifts": [{"from": "free SiMe3(NMe2)'s Si bonded to N and 3 C", "eV": {"r²SCAN": -1.3, "HSE06": -1.32, "PBEsol": -1.28}, "initial-state_part_in_r²SCAN_eV": 0.78, "final-state_part_in_r²SCAN_eV": -2.08}], "in_r²SCAN": {"bader_charge_without_and_with_the_hole_e": [2.33, 1.3], "species'_gain_of_bader_electrons_with_the_hole": 0.75, "correction_for_the_hole's_images_already_included_eV": 2.66}}, {"line": "C 1s", "atom": "C2", "which_is": "C in C3H9Si, bonded to 3 H and Si", "atoms_like_it_with_itself": 3, "bond_lengths_ang": {"H": [1.09, 1.09, 1.09], "Si": [1.87]}, "height_over_the_clean_face's_outermost_heavy_atom_ang": 3.2, "binding_energy_eV": {"r²SCAN": 288.74, "HSE06": 288.73, "PBEsol": 288.76}, "shifts": [{"from": "free SiMe3(NMe2)'s C bonded to 3 H and Si", "eV": {"r²SCAN": -0.94, "HSE06": -0.97, "PBEsol": -0.98}, "initial-state_part_in_r²SCAN_eV": 0.65, "final-state_part_in_r²SCAN_eV": -1.59}], "in_r²SCAN": {"bader_charge_without_and_with_the_hole_e": [-0.77, -1.41], "species'_gain_of_bader_electrons_with_the_hole": 0.34, "correction_for_the_hole's_images_already_included_eV": 2.82}}, {"line": "Ge 3d5/2", "atom": "Ge3", "which_is": "surface Ge bonded to 3 Ge, and to Si of the species", "atoms_like_it_with_itself": 1, "bond_lengths_ang": {"Ge": [2.45, 2.45, 2.45], "species Si": [2.42]}, "height_over_the_clean_face's_outermost_heavy_atom_ang": 0.1, "binding_energy_eV": {"r²SCAN": 33.67, "HSE06": 33.73, "PBEsol": 33.73}, "shifts": [{"from": "the substrate's own line", "eV": {"r²SCAN": -0.1, "HSE06": -0.08, "PBEsol": -0.09}, "initial-state_part_in_r²SCAN_eV": -0.18, "final-state_part_in_r²SCAN_eV": 0.08}], "in_r²SCAN": {"bader_charge_without_and_with_the_hole_e": [-0.18, -0.61], "correction_for_the_hole's_images_already_included_eV": 2.32}}], "agreement_of_the_functionals": {"shifts_whose_sign_they_agree_on": 2, "shifts_whose_sign_they_disagree_on": 0, "other_shifts_within_0.1_eV_of_zero_in_one_or_more": 1, "their_mean_span": "0.03 eV, or 4% of the shifts' mean size"}, "clean_face's_top_atoms'_binding_energies_in_r²SCAN_eV": ["Ge bonded to H and 3 Ge, 0.0 Å deep: 33.93", "Ge bonded to 4 Ge, 0.8 Å deep: 33.84"], "structure": {"about": "In Å, with z along the outward normal. The atoms with lines are numbered, and the rest of the species and the slab's nearest atoms follow.", "cell_ang": [[12.0, 0.0, 0.0], [-6.0, 10.392, 0.0], [0.0, 0.0, 24.0]], "atoms": ["Si1 0.00 0.00 0.00", "C2 1.74 -0.21 0.64", "Ge3 0.00 0.00 -2.42", "C -1.06 -1.40 0.64", "H -0.62 -2.38 0.41", "H -1.14 -1.32 1.73", "H -2.07 -1.38 0.23", "H 2.37 0.64 0.38", "H 2.22 -1.11 0.27", "H 1.71 -0.27 1.73", "C -0.69 1.62 0.63", "H -0.61 1.64 1.72", "H -1.75 1.73 0.37", "H -0.15 2.48 0.24", "H -2.06 3.57 -1.05", "H 4.12 0.00 -1.05", "H -2.05 -3.57 -1.05", "Ge -1.97 1.15 -3.31", "Ge -0.01 -2.28 -3.31", "Ge 1.98 1.13 -3.31", "H -4.03 0.00 -1.02", "H 2.02 3.49 -1.03", "H 2.02 -3.49 -1.03", "Ge -2.01 3.48 -2.58", "Ge 4.03 0.00 -2.58", "Ge -2.00 -3.49 -2.58"]}, "run_times": ["the ground state of a slab in VASP, in PBEsol and then r²SCAN, with its answer to a field (84 atoms): 1,432 s on 16 vCPUs (AMD EPYC).", "the ground state of a slab in VASP, in PBEsol and then r²SCAN and then HSE06 (84 atoms): 3,212 s on 16 vCPUs (AMD EPYC).", "a core hole of a slab in VASP, in PBEsol and then r²SCAN, 3 runs (84 atoms): 500 to 626 s each on 16 vCPUs (AMD EPYC, Intel Xeon).", "a core hole of a slab in VASP, in PBEsol and then r²SCAN and then HSE06, 3 runs (84 atoms): 1,419 to 1,503 s each on 16 vCPUs (Intel Xeon)."]}